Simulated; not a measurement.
{"formula": "C16H13N3O6S", "space_group": "P-1", "property": "electric field gradients and quadrupole couplings", "method": {"name": "r²SCAN+rVV10", "program": "dft", "known_error": "In our tests on 74 crystals, 83 quadrupole couplings of various elements lay typically 10% from the measured ones, and within 25% four times in five, though small ones can be far off."}, "notes": ["The gradients are for atoms at rest. Vzz is the tensor's principal value of largest size. A coupling is the size of eQVzz/h, for the isotope's tabulated quadrupole moment Q (Stone, IAEA, INDC(NDS)-0833, 2021). A site's number counts its element's sites in the structure's order.", "Our tests had no ²H, and no ¹⁴N in a molecule. Where water or a CH₃, NH₃ or NH₄ group turns, a measured coupling is an average, and can be far smaller.", "The remaining notes are on the crystal's structure and ground state.", "In a crystal of molecules, the gap in r²SCAN+rVV10 was typically 35 to 45% narrower than by G₀W₀ in our tests."], "caution": "Some of these results are doubtful; see the notes after them.", "structure": {"cell": {"a": 6.993, "b": 10.2, "c": 11.663, "alpha": 102.33, "beta": 103.31, "gamma": 100.63}, "sites": [["C", "2i", 0.0112, 0.104, 0.2291], ["C", "2i", 0.0503, 0.231, 0.2042], ["C", "2i", 0.0903, 0.7849, 0.1513], ["C", "2i", 0.1098, 0.0889, 0.3428], ["C", "2i", 0.1845, 0.3438, 0.2937], ["C", "2i", 0.2373, 0.2051, 0.4343], ["C", "2i", 0.2402, 0.5802, 0.6652], ["C", "2i", 0.2626, 0.6961, 0.6196], ["C", "2i", 0.2742, 0.3322, 0.4094], ["C", "2i", 0.321, 0.8142, 0.1903], ["C", "2i", 0.3392, 0.5874, 0.7858], ["C", "2i", 0.3859, 0.8186, 0.6996], ["C", "2i", 0.3904, 0.0311, 0.1222], ["C", "2i", 0.4431, 0.9573, 0.6797], ["C", "2i", 0.4651, 0.7114, 0.8653], ["C", "2i", 0.4856, 0.8259, 0.8195], ["H", "2i", 0.0241, 0.7576, 0.8838], ["H", "2i", 0.0256, 0.6752, 0.104], ["H", "2i", 0.0358, 0.846, 0.0906], ["H", "2i", 0.0964, 0.9821, 0.8404], ["H", "2i", 0.1444, 0.4815, 0.607], ["H", "2i", 0.1871, 0.9553, 0.447], ["H", "2i", 0.1881, 0.691, 0.5258], ["H", "2i", 0.3109, 0.1941, 0.523], ["H", "2i", 0.3189, 0.4941, 0.8166], ["H", "2i", 0.3757, 0.4207, 0.479], ["H", "2i", 0.3678, 0.7531, 0.1177], ["H", "2i", 0.3773, 0.7827, 0.2728], ["H", "2i", 0.454, 0.2818, 0.0414], ["O", "2i", 0.0124, 0.7126, 0.3425], ["O", "2i", 0.1583, 0.4815, 0.1608], ["O", "2i", 0.2343, 0.1916, 0.7844], ["O", "2i", 0.282, 0.9798, 0.0185], ["O", "2i", 0.3578, 0.5722, 0.3447], ["O", "2i", 0.3867, 0.9966, 0.5892], ["N", "2i", 0.0899, 0.961, 0.3684], ["N", "2i", 0.2357, 0.4744, 0.2649], ["N", "2i", 0.4177, 0.9593, 0.2119], ["S", "2i", 0.0282, 0.1912, 0.7283]], "relaxed_in": "r²SCAN+rVV10", "starting_structure": "a measured one from the Crystallography Open Database"}, "values": {"sites": {"C1": {"Vzz_1e21_V_per_m2": 2.29, "asymmetry": 0.45}, "C2": {"Vzz_1e21_V_per_m2": 3.45, "asymmetry": 0.2}, "C3": {"Vzz_1e21_V_per_m2": 2.17, "asymmetry": 0.45}, "C4": {"Vzz_1e21_V_per_m2": -3.34, "asymmetry": 0.45}, "C5": {"Vzz_1e21_V_per_m2": -2.71, "asymmetry": 0.96}, "C6": {"Vzz_1e21_V_per_m2": 2.27, "asymmetry": 0.4}, "C7": {"Vzz_1e21_V_per_m2": 3.41, "asymmetry": 0.07}, "C8": {"Vzz_1e21_V_per_m2": 3.45, "asymmetry": 0.15}, "C9": {"Vzz_1e21_V_per_m2": 3.46, "asymmetry": 0.23}, "C10": {"Vzz_1e21_V_per_m2": 3.38, "asymmetry": 0.6}, "C11": {"Vzz_1e21_V_per_m2": 3.3, "asymmetry": 0.04}, "C12": {"Vzz_1e21_V_per_m2": 2.29, "asymmetry": 0.74}, "C13": {"Vzz_1e21_V_per_m2": 3.52, "asymmetry": 0.72}, "C14": {"Vzz_1e21_V_per_m2": 3.55, "asymmetry": 0.67}, "C15": {"Vzz_1e21_V_per_m2": 3.17, "asymmetry": 0.06}, "C16": {"Vzz_1e21_V_per_m2": 2.34, "asymmetry": 0.63}, "H1": {"Vzz_1e21_V_per_m2": 2.92, "asymmetry": 0.02, "isotope": "2H", "quadrupole_coupling_size_MHz": 0.202, "highest_NQR_line_MHz": 0.152}, "H2": {"Vzz_1e21_V_per_m2": 2.67, "asymmetry": 0.07, "isotope": "2H", "quadrupole_coupling_size_MHz": 0.184, "highest_NQR_line_MHz": 0.141}, "H3": {"Vzz_1e21_V_per_m2": 2.71, "asymmetry": 0.03, "isotope": "2H", "quadrupole_coupling_size_MHz": 0.187, "highest_NQR_line_MHz": 0.142}, "H4": {"Vzz_1e21_V_per_m2": 2.82, "asymmetry": 0.07, "isotope": "2H", "quadrupole_coupling_size_MHz": 0.195, "highest_NQR_line_MHz": 0.149}, "H5": {"Vzz_1e21_V_per_m2": 2.85, "asymmetry": 0.04, "isotope": "2H", "quadrupole_coupling_size_MHz": 0.197, "highest_NQR_line_MHz": 0.15}, "H6": {"Vzz_1e21_V_per_m2": 2.87, "asymmetry": 0.23, "isotope": "2H", "quadrupole_coupling_size_MHz": 0.199, "highest_NQR_line_MHz": 0.16}, "H7": {"Vzz_1e21_V_per_m2": 2.76, "asymmetry": 0.06, "isotope": "2H", "quadrupole_coupling_size_MHz": 0.191, "highest_NQR_line_MHz": 0.146}, "H8": {"Vzz_1e21_V_per_m2": 2.8, "asymmetry": 0.08, "isotope": "2H", "quadrupole_coupling_size_MHz": 0.194, "highest_NQR_line_MHz": 0.149}, "H9": {"Vzz_1e21_V_per_m2": 2.87, "asymmetry": 0.05, "isotope": "2H", "quadrupole_coupling_size_MHz": 0.198, "highest_NQR_line_MHz": 0.151}, "H10": {"Vzz_1e21_V_per_m2": 2.9, "asymmetry": 0.03, "isotope": "2H", "quadrupole_coupling_size_MHz": 0.2, "highest_NQR_line_MHz": 0.152}, "H11": {"Vzz_1e21_V_per_m2": 2.73, "asymmetry": 0.07, "isotope": "2H", "quadrupole_coupling_size_MHz": 0.189, "highest_NQR_line_MHz": 0.145}, "H12": {"Vzz_1e21_V_per_m2": 2.63, "asymmetry": 0.05, "isotope": "2H", "quadrupole_coupling_size_MHz": 0.182, "highest_NQR_line_MHz": 0.139}, "H13": {"Vzz_1e21_V_per_m2": 2.83, "asymmetry": 0.04, "isotope": "2H", "quadrupole_coupling_size_MHz": 0.196, "highest_NQR_line_MHz": 0.149}, "O1": {"Vzz_1e21_V_per_m2": 12.0, "asymmetry": 0.1, "isotope": "17O", "quadrupole_coupling_size_MHz": 7.4, "highest_NQR_line_MHz": 2.22}, "O2": {"Vzz_1e21_V_per_m2": -21.9, "asymmetry": 0.74, "isotope": "17O", "quadrupole_coupling_size_MHz": 13.5, "highest_NQR_line_MHz": 3.74}, "O3": {"Vzz_1e21_V_per_m2": 11.4, "asymmetry": 0.21, "isotope": "17O", "quadrupole_coupling_size_MHz": 7.08, "highest_NQR_line_MHz": 2.11}, "O4": {"Vzz_1e21_V_per_m2": -15.6, "asymmetry": 0.05, "isotope": "17O", "quadrupole_coupling_size_MHz": 9.63, "highest_NQR_line_MHz": 2.89}, "O5": {"Vzz_1e21_V_per_m2": -21.8, "asymmetry": 0.72, "isotope": "17O", "quadrupole_coupling_size_MHz": 13.5, "highest_NQR_line_MHz": 3.74}, "O6": {"Vzz_1e21_V_per_m2": -15.0, "asymmetry": 0.07, "isotope": "17O", "quadrupole_coupling_size_MHz": 9.29, "highest_NQR_line_MHz": 2.78}, "N1": {"Vzz_1e21_V_per_m2": -8.96, "asymmetry": 0.43, "Vzz_axis": "at 83° to the line to its nearest atom, an H", "isotope": "14N", "quadrupole_coupling_size_MHz": 4.43, "highest_NQR_line_MHz": 3.8}, "N2": {"Vzz_1e21_V_per_m2": -2.38, "asymmetry": 0.22, "Vzz_axis": "at 61° to its shortest bond (to O)", "isotope": "14N", "quadrupole_coupling_size_MHz": 1.18, "highest_NQR_line_MHz": 0.949}, "N3": {"Vzz_1e21_V_per_m2": -7.05, "asymmetry": 0.18, "Vzz_axis": "at 89° to its shortest bond (to C)", "isotope": "14N", "quadrupole_coupling_size_MHz": 3.48, "highest_NQR_line_MHz": 2.77}, "S": {"Vzz_1e21_V_per_m2": 6.0, "asymmetry": 0.18, "isotope": "33S", "quadrupole_coupling_size_MHz": 10.1, "highest_NQR_line_MHz": 5.06}}}, "ground_state": {"method": "r²SCAN+rVV10", "program": "dft", "energy_above_hull_meV_per_atom": 308, "magnetic_order": "none"}, "notes_on_the_results": {"notes": ["By Löwdin's projections, N1's p orbital along the axis of Vzz holds 1.70 electrons, and the two across it 1.26 each on average; N2's p orbital along the axis of Vzz holds 1.13 electrons, and the two across it 1.06 each on average; N3's p orbital along the axis of Vzz holds 1.55 electrons, and the two across it 1.19 each on average. These counts move charge from anions to cations, so they compare only between sites with like neighbours, and to about 0.03 electron. In our tests such counts followed large changes of a gradient, but not always those of about 10%.", "Where the asymmetry is near 1, Vzz's sign and axis say little.", "The remaining notes are on the crystal's structure and ground state.", "Its volume ends 6% smaller than in the measured structure from which it began. The calculation leaves out thermal and zero-point expansion."]}, "run_times": {"this_property": ["r²SCAN+rVV10 single point with electric field gradients (78 atoms, 60 k-points): 45 s on 16 vCPUs (Intel Xeon).", "r²SCAN+rVV10 single point (78 atoms, 60 k-points): 84 s on 16 vCPUs (Intel Xeon).", "Together these used 34 vCPU-minutes."]}}